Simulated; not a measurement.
{"title": "First ligand exchange, on hydroxylated monoclinic ZrO₂(-111), with 2.3 terminal OH, 2.3 bridging OH and 2.3 H₂O per nm²: Zr(NMe₂)₄ binds at O–H and loses NMe₂ as HNMe₂", "sort": "first ligand exchange", "process": "Steps of this sort occur in a precursor's half-cycle of atomic layer deposition. These molecules and this surface are one of many combinations that were calculated for comparison, and need not be a working process.", "equation": "O–H* + Zr(NMe₂)₄ → O–Zr(NMe₂)₃* + HNMe₂", "notation": "A star marks what is bound to the surface. NMe₂ is dimethylamido.", "surface": "hydroxylated monoclinic ZrO₂(-111), with 2.3 terminal OH, 2.3 bridging OH and 2.3 H₂O per nm²", "molecules": ["Zr(NMe₂)₄, tetrakis(dimethylamido)zirconium (TDMAZ)", "HNMe₂, dimethylamine"], "series": [{"series": "on several surfaces: Zr(NMe₂)₄ binds at X–H and loses NMe₂ as HNMe₂", "what_changes": "the surface", "here": "hydroxylated monoclinic ZrO₂(-111), with 2.3 terminal OH, 2.3 bridging OH and 2.3 H₂O per nm²"}, {"series": "on hydroxylated monoclinic ZrO₂(-111), with 2.3 terminal OH, 2.3 bridging OH and 2.3 H₂O per nm²: M(NMe₂)₄ binds at O–H and loses NMe₂ as HNMe₂", "what_changes": "the central atom M", "here": "Zr"}, {"series": "on hydroxylated monoclinic ZrO₂(-111), with 2.3 terminal OH, 2.3 bridging OH and 2.3 H₂O per nm²: ZrL₄ binds at O–H and loses L as HL", "what_changes": "the ligand L", "here": "NMe₂"}, {"series": "on hydroxylated monoclinic ZrO₂(-111), with 2.3 terminal OH, 2.3 bridging OH and 2.3 H₂O per nm²: a precursor of Zr binds at O–H and loses NMe₂ as HNMe₂", "what_changes": "the rest of the precursor", "here": "Zr(NMe₂)₄"}], "method": {"slab": "The slab was cut from the bulk crystal, with 3 trilayers, of which the lowest is held. Water was partly split on it, at places that were sought with the learned potential PET-MAD and ranked in r²SCAN+rVV10. Its back has the same ending, which is held too. The cell has r²SCAN+rVV10's own lattice constants. For this record DFT relaxed all but the 54 held atoms of the slab's 144 (Zr₃₆H₂₄O₈₄), in a periodic cell of 11.97 by 12.18 Å at 114° (1.33 nm²) that is 32.5 Å high.", "dft": "Plane-wave PAW DFT in our DFT code, with a cutoff of 540 eV (around which the plane waves fade out), the Γ point alone, Gaussian smearing of 0.01 eV and a dipole correction. Each gas is one molecule in a box, at the same cutoff. Structures were converged on r²SCAN+rVV10's own forces, to 0.03 eV/Å unless a doubt says otherwise, by our optimiser, in which a learned potential only chooses the next point. Each energy is then a single point with a search for lower electronic states, magnetic ones included. The values in HSE06-D3(BJ), rev-vdW-DF2, RPBE and ωB97M-V are such single points on r²SCAN+rVV10's structures, and not those methods' own minima or saddles. RPBE has no dispersion term, so can put a state that dispersion binds, as it does a large adsorbed molecule, far too high.", "search": "Paths were searched with the potential PET-MAD (PET-MAD-S 1.6, learned from r²SCAN without spin), with D3(BJ) added. From 30 choices of reacting atoms it relaxed 224 poses with the bonds half made, tried to climb from 32 of them to saddles, and drove the bonds from 20 other starts, and found 32 paths, repeats included. The choices were of these sorts: at an OH₂ bonded to one Zr, with that group's own hydrogen; at an OH bonded to one Zr, with that group's own hydrogen; at an OH bonded to two Zr, with that group's own hydrogen; at an OH₂ bonded to one Zr, with the proton of a neighbour, an OH bonded to one Zr; at an OH bonded to two Zr, with the proton of a neighbour, an OH bonded to one Zr; at an OH bonded to one Zr, with the proton of a neighbour, an OH₂ bonded to one Zr; at an OH bonded to one Zr, with the proton of a neighbour, an OH bonded to two Zr; at an OH bonded to one Zr, with that group's own hydrogen, from a start that also touches an OH₂ bonded to one Zr; and 4 more. A second learned potential made 192 further searches for saddles and relaxed 200 poses of the adsorbed gas. The path that is given began as the second potential's proposal. 2 of the lowest paths were then tried in DFT. The record gives one that runs downhill from the gas if there is one, and otherwise the lowest, preferring those without side reactions. Each saddle has a negative curvature in DFT, and was followed down on both sides. A lower path, or another reaction altogether, may exist. Any barrier between the gas and the path's start wasn't searched for in DFT. For the product, DFT also began from a like step's form, with this step's elements put in and relaxed on a learned potential.", "zero_point_terms": "They are harmonic, from the vibrations of 20 atoms at and around the reacting bonds, with all the others held. Each is for r²SCAN+rVV10's own states, and needn't suit a method whose value is between others. None is given for a value whose free molecule isn't wholly among those atoms.", "warnings": "The optimiser's points go through the program's interface for dynamics, which can warn of a trajectory's energy whenever the search jumps to an unrelated structure. A real change of electronic state at a given structure shows against its single point, and is then listed as a doubt."}, "known_errors": ["This sort of step missed our check against measurements. Against 4 measured apparent activation energies, of silanes with silica's OH and of water with Al–CH₃, with zero-point terms added, r²SCAN+rVV10 was off by 0.27 eV on average (31% of their mean size), and too low in 2. On the same structures the error was 0.26 eV (30%) in HSE06-D3(BJ), 0.28 eV (33%) in rev-vdW-DF2, 0.48 eV (56%) in RPBE. Of 5 differences over 0.3 eV between those cases, r²SCAN+rVV10 had the right sign in 3, and was off by 0.45 eV (55%) on average. One reference was measured in supercritical CO₂, and one is our slope through two measured rates. No barrier of a metal precursor, or on a nitride, was checked. As a rough test of energies, one molecule's ligand exchanges in r²SCAN+rVV10 released this share of a whole cycle's measured heat, which includes the film's condensation: 72% for Al₂O₃.", "In 97 random steps of this kind, searched with one potential, a second search with twice the tries found a path more than 0.1 eV lower, or one with no barrier, in 16, where barriers averaged 0.9 eV. Three slower ones hadn't ended, and neither search can find a mechanism that wasn't among its routes.", "On our structures, mostly of non-metals, VASP's single points repeated 133 of r²SCAN+rVV10's barriers to 0.008 eV on average (1% of their mean size), and 159 reaction energies to 0.012 eV (1%). A finer k-mesh moved such values by under 0.01 eV on average (under 1%), and by 0.17 eV at most.", "Energies are electronic ones, extrapolated to no smearing, with no zero-point, thermal or entropy terms and no spin–orbit coupling. They hold for this slab and coverage, and the slab's size wasn't varied for this case."], "doubts": ["Some of these results are doubtful; see the notes after them."], "reacting_bonds": {"site_and_mechanism": "at an OH₂ bonded to one Zr, with the proton of a neighbour, an OH bonded to one Zr", "bonds_to_form": ["H144–N147", "Zr145–O135"], "bonds_to_break": ["O130–H144"], "bonds_free_to_break_or_stay": ["Zr145–N147"]}, "outcome": "One saddle was found on the path.", "values": [{"quantity": "barrier", "definition": "The energy of the saddle less that of the path's start.", "eV": {"r²SCAN+rVV10": 0.01, "HSE06-D3(BJ)": 0.03, "rev-vdW-DF2": 0.01, "RPBE": 0.05, "ωB97M-V": 0.03}, "agreement": "The slab's 4 methods with dispersion span 0.02 eV.", "zero_point_term_to_add_eV": {"r²SCAN+rVV10": -0.05}}, {"quantity": "saddle's energy from the gas", "definition": "The energy of the saddle less that of the reactants apart. It's negative where the saddle lies below the gas's level.", "eV": {"r²SCAN+rVV10": -1.65, "HSE06-D3(BJ)": -1.65, "rev-vdW-DF2": -1.16, "RPBE": 1.33, "ωB97M-V": -1.67}, "agreement": "The slab's 4 methods with dispersion agree on the sign, and span 0.51 eV, or 31% of r²SCAN+rVV10's value. RPBE, without dispersion, has the opposite sign to r²SCAN+rVV10."}, {"quantity": "reverse barrier", "definition": "The energy of the saddle less that of the path's end.", "eV": {"r²SCAN+rVV10": 0.26, "HSE06-D3(BJ)": 0.2, "rev-vdW-DF2": 0.23, "RPBE": 0.07, "ωB97M-V": 0.38}, "agreement": "The slab's 4 methods with dispersion span 0.18 eV, or 69% of r²SCAN+rVV10's value.", "zero_point_term_to_add_eV": {"r²SCAN+rVV10": -0.14}}, {"quantity": "largest rise", "definition": "Each method's own largest rise from one state to a later one, between the reactants and the products, among the states that it calculated. In r²SCAN+rVV10 it's from the path's start to the saddle.", "eV": {"r²SCAN+rVV10": 0.01, "HSE06-D3(BJ)": 0.03, "rev-vdW-DF2": 0.01, "RPBE": 1.33, "ωB97M-V": 0.03}, "agreement": "The slab's 4 methods with dispersion span 0.02 eV.", "zero_point_term_to_add_eV": {"r²SCAN+rVV10": -0.05}}, {"quantity": "adsorption energy", "definition": "The energy of the path's start less that of the reactants apart. It's negative where the gas binds. The value includes a change of the surface's own, in which O135–H136 parted. Only places near the reacting sites were searched.", "eV": {"r²SCAN+rVV10": -1.66, "HSE06-D3(BJ)": -1.68, "rev-vdW-DF2": -1.18, "RPBE": 1.28, "ωB97M-V": -1.71}, "agreement": "The slab's 4 methods with dispersion agree on the sign, and span 0.53 eV, or 32% of r²SCAN+rVV10's value. RPBE, without dispersion, has the opposite sign to r²SCAN+rVV10."}, {"quantity": "reaction energy", "definition": "The energy of the products apart less that of the reactants apart. It's negative where the step releases energy. The surface after was relaxed from this path's end, and may not be in its lowest form.", "eV": {"r²SCAN+rVV10": -2.05, "HSE06-D3(BJ)": -2.13, "rev-vdW-DF2": -1.57, "RPBE": 0.53, "ωB97M-V": -2.27}, "agreement": "The slab's 4 methods with dispersion agree on the sign, and span 0.70 eV, or 34% of r²SCAN+rVV10's value. RPBE, without dispersion, has the opposite sign to r²SCAN+rVV10."}, {"quantity": "reaction energy to the lowest product found", "definition": "The same equation's energy, to the lowest product found, which DFT relaxed from a form that this or a like step had reached. This case's series take this value. In it O119 is bonded to Zr113, Zr145, Zr116 and Zr104; O124 is bonded to H127, Zr102, Zr116 and Zr145; O134 is bonded to H138, Zr145 and Zr113; Zr145 is bonded to O134, N174, N156, O119, N165 and O124.", "eV": {"r²SCAN+rVV10": -2.94, "HSE06-D3(BJ)": -3.15, "rev-vdW-DF2": -2.47, "RPBE": -0.34, "ωB97M-V": -3.18}, "agreement": "The slab's 4 methods with dispersion agree on the sign, and span 0.71 eV, or 24% of r²SCAN+rVV10's value. RPBE, without dispersion, has the same sign as r²SCAN+rVV10."}, {"quantity": "reaction energy before anything leaves", "definition": "The energy of the path's end less that of the reactants apart.", "eV": {"r²SCAN+rVV10": -1.92, "HSE06-D3(BJ)": -1.85, "rev-vdW-DF2": -1.4, "RPBE": 1.26, "ωB97M-V": -2.05}, "agreement": "The slab's 4 methods with dispersion agree on the sign, and span 0.65 eV, or 34% of r²SCAN+rVV10's value. RPBE, without dispersion, has the opposite sign to r²SCAN+rVV10."}, {"quantity": "desorption energy of what leaves", "definition": "The energy of the products apart less that of the path's end. It includes the surface's relaxation afterwards, and no barrier to it was searched for.", "eV": {"r²SCAN+rVV10": -0.13, "HSE06-D3(BJ)": -0.28, "rev-vdW-DF2": -0.17, "RPBE": -0.74, "ωB97M-V": -0.21}, "agreement": "The slab's 4 methods with dispersion agree on the sign, and span 0.15 eV, or 115% of r²SCAN+rVV10's value. RPBE, without dispersion, has the same sign as r²SCAN+rVV10.", "zero_point_term_to_add_eV": {"r²SCAN+rVV10": -0.1}}], "notes": ["In the potential, 2 of the 32 paths that were found reached the product with no saddle.", "No rate is given, since the barrier or the vibrations that were calculated don't support one."], "states": {"about": "All of these are r²SCAN+rVV10's, unless a key names another method. An atom's number is its place in the cell, and a bonded neighbour is any atom within about 1.3 times the sum of the covalent radii, which at a saddle can be a mere contact. Energies count from the surface before the step, with any arriving gas far away. An imaginary wavenumber is from DFT's curvature along a direction that the optimiser's model gave, so its size is a lower limit. Stiff vibrations are the harmonic ones above 1300 cm⁻¹, of the atoms around the reacting bonds alone. A slab's gap and edges are those of the whole thin slab at its k-points, surface states and underside included, so they aren't the material's own. Where a molecule has no bound empty level, its LUMO is a state of its box. The dipole is the whole cell's, and is positive where its positive end is on top.", "in_order": [{"state": "the surface before the step", "is": "a minimum", "lengths_Å": {"O130–H144": 0.96}, "stiff_vibrations_per_cm": [1667, 2939, 3749, 3825], "bonded_neighbours_Å": {"O130": "H144 0.96, Zr103 2.11", "O135": "H141 0.97, H136 1.01, Zr114 2.32", "H144": "O130 0.96"}, "bader_charges_e": {"O130": -1.26, "O135": -1.24, "H144": 0.57}, "gap_eV": {"r²SCAN+rVV10": 4.49, "HSE06-D3(BJ)": 5.59}, "band_edges_from_the_vacuum_eV": {"r²SCAN+rVV10": {"highest_filled": -6.65, "lowest_empty": -2.16}, "HSE06-D3(BJ)": {"highest_filled": -7.36, "lowest_empty": -1.77}}, "dipole_e_Å": 0.0}, {"state": "the arriving gas", "is": "a molecule of ZrC₈H₂₄N₄", "lengths_Å": {"Zr145–N147": 2.06}, "bonded_neighbours_Å": {"Zr145": "N174 2.06, N156 2.06, N165 2.06, N147 2.06", "N147": "C148 1.44, C146 1.45, Zr145 2.06"}, "bader_charges_e": {"Zr145": 2.36, "N147": -1.26}, "homo_lumo_gap_eV": {"r²SCAN+rVV10": 4.14, "HSE06-D3(BJ)": 4.75}}, {"state": "the path's start", "is": "a minimum", "energy_eV": -1.66, "lengths_Å": {"H144–N147": 1.55, "Zr145–O135": 2.26, "O130–H144": 1.05, "Zr145–N147": 2.13}, "bonded_neighbours_Å": {"O130": "H136 0.97, H144 1.05, Zr103 2.28", "O135": "H141 0.96, Zr114 2.22, Zr145 2.26", "H144": "O130 1.05", "Zr145": "N156 2.07, N174 2.10, N147 2.13, N165 2.26, O135 2.26, C164 2.82", "N147": "C148 1.46, C146 1.46, Zr145 2.13"}, "bader_charges_e": {"O130": -1.26, "O135": -1.3, "H144": 0.6, "Zr145": 2.44, "N147": -1.25, "sum over the atoms from the gas": 0.13}, "gap_eV": {"r²SCAN+rVV10": 2.95, "HSE06-D3(BJ)": 3.92}, "dipole_e_Å": 0.34, "other_bonds_since_the_reactants": "Zr116–N165 and O130–H136 formed, and O135–H136 parted"}, {"state": "the saddle", "is": "a saddle", "energy_eV": -1.65, "lengths_Å": {"H144–N147": 1.41, "Zr145–O135": 2.24, "O130–H144": 1.11, "Zr145–N147": 2.17}, "angles_deg": {"O130–H144–N147": 175, "Zr145–N147–H144": 103, "N147–Zr145–O135": 93}, "imaginary_wavenumber_per_cm": 76, "bonded_neighbours_Å": {"O130": "H136 0.97, H144 1.11, Zr103 2.25", "O135": "H141 0.96, Zr114 2.23, Zr145 2.24", "H144": "O130 1.11", "Zr145": "N156 2.07, N174 2.10, N147 2.17, N165 2.25, O135 2.24, C164 2.81", "N147": "C148 1.46, C146 1.47, Zr145 2.17"}, "bader_charges_e": {"O130": -1.25, "O135": -1.29, "H144": 0.58, "Zr145": 2.45, "N147": -1.24}, "gap_eV": {"r²SCAN+rVV10": 3.1, "HSE06-D3(BJ)": 4.07}, "dipole_e_Å": 0.4, "other_bonds_since_the_reactants": "Zr116–N165 and O130–H136 formed, and O135–H136 parted"}, {"state": "the path's end", "is": "a minimum", "energy_eV": -1.92, "lengths_Å": {"H144–N147": 1.04, "Zr145–O135": 2.17, "O130–H144": 1.79, "Zr145–N147": 2.33}, "bonded_neighbours_Å": {"O130": "H136 0.97, Zr103 2.28, Zr115 2.39", "O135": "H141 0.96, Zr145 2.17, Zr114 2.25", "H144": "N147 1.04", "Zr145": "N156 2.06, N174 2.10, N165 2.20, N147 2.33, O135 2.17, C164 2.85", "N147": "H144 1.04, C146 1.48, C148 1.48, Zr145 2.33"}, "bader_charges_e": {"O130": -1.26, "O135": -1.29, "H144": 0.45, "Zr145": 2.46, "N147": -1.16}, "gap_eV": {"r²SCAN+rVV10": 3.46, "HSE06-D3(BJ)": 4.44}, "dipole_e_Å": 0.69, "other_bonds_since_the_reactants": "Zr115–O130, Zr116–N165 and O130–H136 formed, and O135–H136 parted"}, {"state": "the surface after the step", "is": "a minimum", "lengths_Å": {"Zr145–O135": 2.11}, "stiff_vibrations_per_cm": [3775, 3838], "bonded_neighbours_Å": {"O130": "H136 0.96, Zr103 2.20, Zr115 2.40", "O135": "H141 0.96, Zr145 2.11, Zr114 2.18", "Zr145": "N174 2.06, N156 2.09, N165 2.18, O135 2.11, O109 2.23"}, "bader_charges_e": {"O130": -1.26, "O135": -1.29, "Zr145": 2.48}, "gap_eV": {"r²SCAN+rVV10": 3.18, "HSE06-D3(BJ)": 4.14}, "band_edges_from_the_vacuum_eV": {"r²SCAN+rVV10": {"highest_filled": -5.01, "lowest_empty": -1.83}, "HSE06-D3(BJ)": {"highest_filled": -5.61, "lowest_empty": -1.47}}, "dipole_e_Å": 0.33, "other_bonds_since_the_reactants": "O109–Zr145, Zr115–O130, Zr116–N165 and O130–H136 formed, and O109–Zr114 and O135–H136 parted"}, {"state": "the leaving gas", "is": "a molecule of C₂H₇N", "lengths_Å": {"H144–N147": 1.01}, "bonded_neighbours_Å": {"H144": "N147 1.01", "N147": "H144 1.01, C146 1.45, C148 1.45"}, "bader_charges_e": {"H144": 0.34, "N147": -1.03}, "homo_lumo_gap_eV": {"r²SCAN+rVV10": 5.15, "HSE06-D3(BJ)": 5.61}}]}, "structures": {"about": "Positions in Å of the reacting groups and the atoms that hold them, with the vacuum along +z. The slab is periodic in its plane, so two bonded atoms may be printed a cell apart. The minima and saddles are r²SCAN+rVV10's.", "the path's start": "Zr103 2.05 5.75 14.79; Zr114 -1.12 7.05 15.08; Zr115 5.03 7.29 15.19; Zr116 -1.28 3.61 15.36; O130 2.17 6.73 16.85; O135 -0.69 6.94 17.25; H136 1.39 7.31 16.83; H141 -0.81 7.83 17.61; H144 1.94 6.15 17.69; Zr145 -0.54 5.48 18.97; C146 2.28 6.28 19.93; N147 1.58 5.39 19.00; C148 2.37 4.19 18.74; H149 2.40 5.82 20.91; H150 3.28 6.55 19.55; H151 1.72 7.22 20.05; H152 3.12 4.34 17.96; H153 1.73 3.35 18.44; H154 2.90 3.85 19.64; C155 -2.53 7.87 19.53; N156 -1.38 7.11 19.95; C157 -0.91 7.55 21.25; H158 -2.29 8.94 19.39; H159 -2.94 7.49 18.59; H160 -3.34 7.83 20.28; H161 -0.11 6.90 21.61; H162 -1.72 7.54 22.00; H163 -0.52 8.58 21.20; C164 -3.00 4.41 18.09; N165 -1.65 3.89 17.80; C166 -1.53 2.58 18.47; H167 -3.09 5.45 17.77; H168 -3.23 4.34 19.17; H169 -3.79 3.85 17.57; H170 -0.48 2.28 18.55; H171 -1.94 2.61 19.48; H172 -2.04 1.81 17.89; C173 0.13 3.39 21.26; N174 -0.76 4.42 20.77; C175 -1.89 4.53 21.67; H176 1.00 3.26 20.61; H177 0.50 3.63 22.27; H178 -0.37 2.41 21.33; H179 -2.56 5.33 21.34; H180 -2.46 3.60 21.71; H181 -1.57 4.75 22.70", "the saddle": "Zr103 2.05 5.76 14.80; Zr114 -1.12 7.06 15.07; Zr115 5.03 7.29 15.19; Zr116 -1.28 3.61 15.35; O130 2.22 6.76 16.81; O135 -0.69 6.96 17.26; H136 1.48 7.39 16.79; H141 -0.81 7.85 17.59; H144 1.93 6.17 17.71; Zr145 -0.53 5.48 18.93; C146 2.17 6.48 19.87; N147 1.63 5.50 18.91; C148 2.57 4.39 18.77; H149 2.26 6.05 20.87; H150 3.16 6.83 19.55; H151 1.52 7.36 19.92; H152 3.45 4.70 18.19; H153 2.12 3.54 18.25; H154 2.92 4.02 19.74; C155 -2.59 7.78 19.54; N156 -1.43 7.03 19.96; C157 -0.95 7.50 21.25; H158 -2.36 8.85 19.43; H159 -2.98 7.41 18.59; H160 -3.41 7.71 20.28; H161 -0.15 6.87 21.62; H162 -1.76 7.49 22.00; H163 -0.58 8.53 21.19; C164 -3.00 4.40 18.10; N165 -1.65 3.88 17.79; C166 -1.53 2.57 18.45; H167 -3.11 5.43 17.74; H168 -3.20 4.37 19.18; H169 -3.79 3.82 17.61; H170 -0.49 2.26 18.52; H171 -1.94 2.60 19.47; H172 -2.06 1.80 17.88; C173 0.27 3.31 21.07; N174 -0.64 4.37 20.71; C175 -1.69 4.45 21.71; H176 1.03 3.15 20.30; H177 0.80 3.52 22.01; H178 -0.25 2.35 21.21; H179 -2.39 5.24 21.47; H180 -2.25 3.50 21.77; H181 -1.28 4.64 22.71", "the path's end": "Zr103 2.09 5.78 14.81; Zr114 -1.09 7.06 15.09; Zr115 4.94 7.28 15.28; Zr116 -1.28 3.60 15.34; O130 2.95 6.95 16.57; O135 -0.65 7.03 17.30; H136 2.59 7.81 16.82; H141 -0.68 7.96 17.55; H144 1.84 6.17 17.74; Zr145 -0.61 5.43 18.76; C146 2.00 6.76 19.64; N147 1.70 5.70 18.65; C148 2.80 4.71 18.65; H149 1.97 6.34 20.64; H150 2.98 7.19 19.44; H151 1.25 7.56 19.57; H152 3.71 5.19 18.30; H153 2.59 3.88 17.98; H154 2.95 4.31 19.65; C155 -2.75 7.54 19.51; N156 -1.61 6.77 19.96; C157 -1.07 7.34 21.18; H158 -2.49 8.60 19.38; H159 -3.14 7.18 18.56; H160 -3.58 7.50 20.24; H161 -0.23 6.76 21.54; H162 -1.83 7.36 21.98; H163 -0.74 8.38 21.03; C164 -3.13 4.32 18.05; N165 -1.76 3.83 17.79; C166 -1.64 2.52 18.45; H167 -3.25 5.34 17.68; H168 -3.37 4.28 19.12; H169 -3.88 3.71 17.53; H170 -0.60 2.20 18.46; H171 -1.99 2.56 19.49; H172 -2.20 1.76 17.90; C173 0.69 3.19 20.55; N174 -0.29 4.26 20.48; C175 -1.07 4.25 21.70; H176 1.19 3.04 19.60; H177 1.46 3.38 21.32; H178 0.21 2.24 20.82; H179 -1.88 4.97 21.65; H180 -1.52 3.25 21.86; H181 -0.46 4.46 22.59"}, "notes_on_the_results": {"doubts": ["What leaves is still bonded at the path's end (Zr145–N147), yet its leaving costs little or nothing. The surface's rearrangement afterwards probably hides that cost, so the desorption energy and the largest rise may be far too low.", "By the path's start, O135–H136 parted too. The equation doesn't show that, and the energies include it.", "Another proposed path, which might be lower, came to nothing in DFT. A fragment took another site first.", "One of the potential's lowest adsorbed complexes reacted as DFT relaxed it, by this step or another, so there may be a way with no barrier, or a deeper well before the saddle."]}, "run_times": ["search for the step's paths with the learned potential PET-MAD and D3(BJ) (181 atoms): 9,185 s on 16 vCPUs (Intel Xeon).", "first guesses at the step's saddles with the learned potential PET-MAD and D3(BJ) (181 atoms): 741 s on 16 vCPUs (Intel Xeon).", "searches for saddles and their ends with a learned potential, and not DFT, 3 runs (181 atoms): 45 to 240 s each on one shared H100.", "turning groups about their bonds, with no energies: 3 s on 4 vCPUs (Intel Xeon).", "relaxations with a learned potential, and not DFT, 2 runs (171 to 181 atoms): 37 to 60 s each on one shared H100.", "checks of the proposed structures with the learned potential PET-MAD and D3(BJ), 2 runs (181 atoms): 227 to 1,107 s each on 8 vCPUs (Intel Xeon).", "r²SCAN+rVV10 relaxation in our DFT code, with the learned potential PET-MAD choosing the steps, 12 runs (144 to 181 atoms): 45 to 699 s each on 16 vCPUs (AMD EPYC, AMD EPYC 9755, Intel Xeon).", "r²SCAN+rVV10 single point in our DFT code, with a search for lower electronic states, 15 runs (144 to 181 atoms): 121 to 434 s each on 16 vCPUs (AMD EPYC, AMD EPYC 9755, Intel Xeon, Intel Xeon Platinum 8488C).", "r²SCAN+rVV10 relaxation of a molecule in our DFT code, with the learned potential PET-MAD choosing the steps (37 atoms): 56 s on 16 vCPUs (AMD EPYC).", "r²SCAN+rVV10 single point of a molecule in our DFT code, with a search for lower electronic states (37 atoms): 48 s on 16 vCPUs (AMD EPYC).", "r²SCAN+rVV10 search for saddles and their ends in our DFT code, with the learned potential PET-MAD choosing the steps (181 atoms): 11,561 s on 16 vCPUs (Intel Xeon).", "search for the lowest product with the learned potential PET-MAD and D3(BJ) (181 atoms): 1,277 s on 16 vCPUs (Intel Xeon).", "relaxations with the learned potential PET-MAD and D3(BJ) (171 atoms): 182 s on 16 vCPUs (AMD EPYC).", "r²SCAN+rVV10 relaxation of a molecule in our DFT code, with the learned potential PET-MAD choosing the steps, 2 runs (10 atoms): 17 to 26 s each on 8 vCPUs (AMD EPYC, Intel Xeon).", "r²SCAN+rVV10 single point of a molecule in our DFT code, with a search for lower electronic states, 2 runs (10 atoms): 19 to 27 s each on 8 vCPUs (AMD EPYC, AMD EPYC 9755).", "rev-vdW-DF2 single point in our DFT code, with a search for lower electronic states, 2 runs (144 to 171 atoms): 123 to 142 s each on 16 vCPUs (AMD EPYC 9755, Intel Xeon).", "RPBE single point in our DFT code, with a search for lower electronic states, 2 runs (144 to 171 atoms): 52 to 108 s each on 16 vCPUs (AMD EPYC, AMD EPYC 9755).", "HSE06-D3(BJ) single point in our DFT code, with a search for lower electronic states, 2 runs (144 to 171 atoms): 19 to 21 s each on one H100.", "ωB97M-V single point in our DFT code, with a search for lower electronic states, 2 runs (144 to 171 atoms): 47 to 52 s each on one H100.", "rev-vdW-DF2 single point of a molecule in our DFT code, with a search for lower electronic states (37 atoms): 21 s on 16 vCPUs (AMD EPYC).", "RPBE single point of a molecule in our DFT code, with a search for lower electronic states (37 atoms): 14 s on 16 vCPUs (AMD EPYC).", "HSE06-D3(BJ) single point of a molecule in our DFT code, with a search for lower electronic states (37 atoms): 14 s on one H200.", "ωB97M-V single point of a molecule in our DFT code, with a search for lower electronic states (37 atoms): 23 s on one H200.", "rev-vdW-DF2 single point of a molecule in our DFT code, with a search for lower electronic states (10 atoms): 17 s on 8 vCPUs (AMD EPYC).", "RPBE single point of a molecule in our DFT code, with a search for lower electronic states (10 atoms): 12 s on 8 vCPUs (AMD EPYC).", "HSE06-D3(BJ) single point of a molecule in our DFT code, with a search for lower electronic states (10 atoms): 20 s on 8 vCPUs (AMD EPYC).", "ωB97M-V single point of a molecule in our DFT code, with a search for lower electronic states (10 atoms): 58 s on 8 vCPUs (AMD EPYC).", "rev-vdW-DF2 single points on 4 structures in our DFT code, with a search for lower electronic states (181 atoms): 382 s on 16 vCPUs (Intel Xeon).", "RPBE single points on 4 structures in our DFT code, with a search for lower electronic states (181 atoms): 613 s on 16 vCPUs (Intel Xeon).", "HSE06-D3(BJ) single points on 4 structures in our DFT code, with a search for lower electronic states (181 atoms): 98 s on one H100.", "ωB97M-V single points on 4 structures in our DFT code, with a search for lower electronic states (181 atoms): 197 s on one H100.", "r²SCAN+rVV10 force constants by finite differences in our DFT code, 6 runs (37 to 181 atoms): 472 to 5,551 s each on 16 vCPUs (AMD EPYC, AMD EPYC 9755, Intel Xeon).", "r²SCAN+rVV10 force constants by finite differences in our DFT code (10 atoms): 155 s on 8 vCPUs (AMD EPYC)."]}